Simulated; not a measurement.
{"formula": "K3IF8", "space_group": "I4/mmm", "property": "refractive index and optical absorption", "method": {"name": "r²SCAN with spin–orbit coupling, by independent particles, with the shift that would give HSE06's gap without the coupling, and without excitons, local fields or phonons", "program": "dft", "known_error": "In our tests it missed 15 measured gaps of compounds of Tl, Pb or Bi by 0.4 eV on average, mostly too low, and eight refractive indices were 4% too high."}, "notes": ["Each transition is smeared by 0.1 eV, which limits how well an onset is placed.", "The onsets rest on HSE06's gap, which is too narrow in such halides, and leave out excitons, which lower a real edge and so take back part of that error. In our tests on five, that gap lay from 1.5 eV under the measured edge of absorption to 0.3 above it.", "The remaining notes are on the crystal's structure and ground state.", "The gap of a halide in r²SCAN is typically 25 to 35% too narrow, by our tests.", "With spin–orbit coupling a gap in r²SCAN is usually too narrow, so it needn't be nearer the real one than the gap without."], "values": {"refractive_index_at_long_wavelengths": 1.62, "electronic_permittivity": 2.62, "refractive_index_at_589_nm": 1.65, "birefringence_at_long_wavelengths": 0.001, "birefringence_at_589_nm": 0.001, "abbe_number": 25, "onset_of_direct_absorption_at_1_per_μm_eV": 5.08, "onset_above_band_gap_eV": 0.12, "onset_of_direct_absorption_at_10_per_μm_eV": 5.08, "direct_absorption_at_589_nm_per_μm": 0, "efficiency_of_an_ideal_solar_cell_0.5_μm_thick_by_direct_absorption_percent": 0.0}, "structure": {"cell": {"a": 5.874, "c": 11.545}, "sites": [["K", "2a", 0, 0, 0], ["K", "4d", 0, 0.5, 0.25], ["I", "2b", 0, 0, 0.5], ["F", "16m", 0.2091, 0.2091, 0.3935]], "relaxed_in": "r²SCAN", "starting_structure": "a calculated one from the Open Quantum Materials Database"}, "ground_state": {"method": "r²SCAN", "program": "dft", "energy_above_hull_meV_per_atom": 20, "magnetic_order": "none"}, "notes_on_the_results": {"notes": ["Every transition is moved up by 0.90 eV, which without the coupling would make the least direct gap 5.62 eV, as in HSE06. The coupling narrows r²SCAN's least direct gap by 0.55 eV, to 4.18 eV, which the shift makes 5.08 eV. It narrows r²SCAN's band gap by 0.54 eV, and the same change turns the 5.50 eV in HSE06 into 4.96 eV.", "Up to 12 eV, the mean ε₂, smoothed by 0.1 eV, has peaks of 6.5 at 6.2 eV, 1.3 at 7.2 eV, 4.6 at 8.1 eV and 6.5 at 9.1 eV.", "Without the coupling, by the same functional and shift, absorption would reach 1 per μm at 5.62 eV, which is 0.12 eV above its band gap of 5.50 eV; the index at 589 nm would be 1.65; the Abbe number would be 27.4; a film's efficiency would be 0.0%.", "The remaining notes are on the crystal's structure and ground state.", "Another structure of this formula, one built by analogy with a form of K₃ReF₈, in space group P6_3mc, lies 18 meV per atom below the crystal."]}, "run_times": {"this_property": ["r²SCAN single point (12 atoms, 75 k-points): 6 s on 4 vCPUs (Intel Xeon).", "HSE06 single point with band energies (12 atoms, 32 k-points, bands at 3 k-points): 13 s on 16 vCPUs (Intel Xeon).", "r²SCAN+SOC single point with band energies (12 atoms, 75 k-points, with a search for the band edges over many further k-points): 9 s on 16 vCPUs (Intel Xeon).", "r²SCAN+SOC single point with independent-particle optics (12 atoms, 75 k-points, 9,375-point k-mesh for the optics, 182 bands): 18 min on 16 vCPUs (Intel Xeon).", "r²SCAN single point with independent-particle optics (12 atoms, 75 k-points, 9,375-point k-mesh for the optics, 91 bands): 1.7 min on 16 vCPUs (Intel Xeon).", "r²SCAN single point with independent-particle optics (12 atoms, 75 k-points, 91 bands, k·p interpolation between the k-points): 29 s on 4 vCPUs (Intel Xeon).", "Together these used 5.3 vCPU-hours."]}}